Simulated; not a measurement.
{"material": "amorphous Y₄₃Si₃₇Al₁₃Ti₇ oxide", "family": "silicate, aluminate and oxynitride glasses", "design": {"Al": 13, "Mg": 0, "Sr": 0, "La": 0, "Y": 43, "Sc": 0, "Ta": 0, "Ti": 7, "nitrogen": 0}, "nominal_atomic_percent": {"Y": 15.81, "Si": 13.6, "Al": 4.78, "Ti": 2.57, "O": 63.23}, "method": "A learned potential (a NEP fitted to r²SCAN) cooled 16 melts of about 398 atoms from 3628 K at 7 K/ps in LAMMPS. Anions were kept from pairing in the melts, and any percentage of N in the name is of the anions. The densities and neighbours are the potential's, at 300 K, over the 16 that stayed amorphous. The mean coordination counts the anions around a cation, which lie within 2.4 Å of Al, 2.1 Å of Si, 2.55 Å of Ti and 3 Å of Y. The neighbours are counted in the same way. The rest are means over small cells, which the potential quenched faster. r²SCAN in the DFT code relaxed the atoms without spin, in a cell whose volume the potential had set, and HSE06 was run on the result. A gap lies between a cell's highest filled and lowest empty levels at Γ, so tail and defect states count. The formation energy is from the elements' crystals and O₂ and N₂ molecules, with no correction. The quench is many orders of magnitude faster than any real melt's, and the glass has no hydrogen or pores, so a deposited film may be denser or lighter. This composition may crystallise or unmix when it is really melted.", "check_against_measurements": {"summary": "This method's density was compared with 56 measurements on bulk silicate, aluminate and oxynitride glasses, of which 23 were new after the potential's last refit. It was 4% low on average and 11% low at worst, in the only glass with Ta, and a change between two glasses was off by 3.7% (root mean square). Only one glass had Ti, and every one with nitrogen also had Mg, Sr, Sc, Y or La. The number density is the same quantity over the known mean mass, so it has the same errors. No deposited film was compared, and nor was any gap, formation energy or coordination number.", "properties": {"density": {"bar": "met", "least_change_taken_as_resolved": "8%"}, "number density": {"bar": "met", "least_change_taken_as_resolved": "8%"}}}, "density_g_per_cm3": {"mean": 3.791, "standard_error": 0.017}, "atoms_per_nm3": {"mean": 74.825, "standard_error": 0.33}, "mean_coordination": {"mean": 5.276, "standard_error": 0.018}, "formation_energy_ev_per_atom": {"mean": -3.359, "standard_error": 0.006}, "r2scan_gap_ev": {"mean": 3.842, "standard_error": 0.085}, "hse06_gap_ev": {"mean": 5.169, "standard_error": 0.091}, "each_glass_density_g_per_cm3": [3.743, 3.82, 3.753, 3.804, 3.779, 3.819, 3.823, 3.675, 3.697, 3.777, 3.824, 3.813, 3.939, 3.763, 3.898, 3.734], "neighbours": {"Al": {"O": {"number": 4.299, "distance_angstrom": 1.801}}, "Si": {"O": {"number": 4.008, "distance_angstrom": 1.637}}, "Ti": {"O": {"number": 5.037, "distance_angstrom": 1.943}}, "Y": {"O": {"number": 6.7, "distance_angstrom": 2.373}}}, "small_cells": {"asked": 6, "relaxed": 6, "with_hse06": 6, "whose_relaxation_ended_early": 0, "with_crystalline_order": 0}, "run_times": ["a learned potential's quench at 7 K/ps in LAMMPS, 4 melts to a run, 4 runs (397 to 400 atoms): 4,037 to 4,816 s each on 4 vCPUs (AMD EPYC).", "a learned potential's quench of 6 small cells in LAMMPS (79 atoms): 176 s on 4 vCPUs (AMD EPYC).", "r²SCAN relaxation, 6 runs (76 to 79 atoms): 19 to 79 s each on 16 vCPUs (AMD EPYC, Intel Xeon).", "r²SCAN single point, 6 runs (76 to 79 atoms): 5 to 10 s each on 16 vCPUs (AMD EPYC, Intel Xeon).", "HSE06 single point, 6 runs (76 to 79 atoms): 15 to 57 s each on 16 vCPUs (AMD EPYC, Intel Xeon)."]}